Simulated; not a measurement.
{"formula": "Zn0.625Mg0.375GeAs2", "space_group": "I-42d", "property": "random alloy", "of": {"alloy": "Zn1-xMgxGeAs2", "x": 0.375}, "method": {"name": "r²SCAN on a special quasirandom cell of 96 atoms, at 0 K and without the entropy of mixing; the gap is HSE06's without spin–orbit coupling, self-consistent on one k-point, plus what a dense mesh adds in the end members, and with degenerate band edges averaged", "program": "The DFT code, and icet 4.0 for the arrangement", "known_error": "In our tests on 14 alloys of tetrahedral semiconductors, the gap (with spin–orbit coupling, where that was calculated) was on average 0.2 eV narrower than the measured one (mostly at low temperature); outside the nitrides the bowing was on average 0.1 eV off, and usually too small; and six alloys' interaction parameters lay on average 0.03 eV from those fitted to phase diagrams, usually above."}, "notes": ["The gap with spin–orbit coupling is HSE06's, less the 0.06 eV that the coupling takes from the end members' gaps in r²SCAN, in proportion.", "The distances are means over each shared site's 4 nearest atoms.", "The formation energy is relative to hcp Zn, hcp Mg, diamond Ge and black As (not its usual form).", "Coordinates of k are in the reciprocal axes of the conventional cell."], "values": {"band_gap_eV": 1.16, "band_gap_with_spin_orbit_eV": 1.1, "gap_type": "direct", "valence_top_at": "Γ", "conduction_bottom_at": "Γ", "gaps_to_the_conduction_edge_at_other_points_eV": {"zone-boundary point k = (0.5, 0.5, 0)": 1.48}, "bowing_at_this_x_eV": 0.22, "end_members_gaps_in_this_structure_eV": {"ZnGeAs2": 1.04, "MgGeAs2": 1.51}, "mixing_energy_meV_per_atom": 7.1, "interaction_parameter_eV_per_shared_site": 0.122, "formation_energy_eV_per_atom": -0.271, "density_g_per_cm3": 4.85, "volume_Å3_per_atom": 23.32, "volume_above_vegards_law_percent": 0.0, "mean_nearest_neighbour_distances_Å": {"Zn–As": 2.47, "Mg–As": 2.58}}, "structure": {"cell": {"a": 5.768, "c": 11.217}, "sites": [[{"Zn": 0.625, "Mg": 0.375}, "4a", 0, 0, 0], ["Ge", "4b", 0, 0, 0.5], ["As", "8d", 0.26, 0.25, 0.125]], "relaxed_in": "r²SCAN", "starting_structure": "one between the relaxed ZnGeAs2 and MgGeAs2, both begun in the structure of ZnGeAs2, which is a measured one from the Crystallography Open Database"}, "ground_state": {"method": "r²SCAN", "program": "dft", "energy_above_hull_meV_per_atom": 10}, "notes_on_the_results": {"notes": ["The structure is the supercell's average, in ZnGeAs2's symmetry, and the atoms lie up to 0.16 Å from its sites. A learned potential took the relaxation's first steps, and DFT finished it."]}, "run_times": {"this_property": ["r²SCAN single point, 3 runs (8 atoms): from 9 s (75 k-points, spin-polarised) to 9 s (200 k-points) on 4 vCPUs (AMD EPYC), summing to 27 s.", "r²SCAN relaxation (8 atoms, 5×5×5 k-mesh, 5 steps): 12 s on 4 vCPUs (AMD EPYC).", "r²SCAN single point with band energies, 2 runs (8 atoms, 147 k-points): 9 s (bands at 13 k-points) and 14 s (bands at 70 k-points) on 4 vCPUs (AMD EPYC).", "The learned potential PET-MAD, first guess at the structure, which DFT may not use (8 atoms): 11 s on 4 vCPUs (AMD EPYC).", "r²SCAN single point, 4 runs (8 atoms): from 12 s (200 k-points) to 14 s (96 k-points) on 4 vCPUs (AMD EPYC), summing to 52 s.", "r²SCAN relaxation (8 atoms, 75 k-points, 5 steps): 14 s on 4 vCPUs (AMD EPYC).", "r²SCAN relaxation (96 atoms, 2×2×2 k-mesh, 4 steps): 2.1 min on 16 vCPUs (AMD EPYC).", "r²SCAN single point with band energies, 4 runs (8 atoms): from 10 s (12 k-points, bands at 5 k-points) to 15 s (75 k-points, bands at 49 k-points) on 4 vCPUs (AMD EPYC), summing to 46 s.", "r²SCAN single point with band energies (96 atoms, 1 k-point, bands at 3 k-points): 31 s on 16 vCPUs (AMD EPYC).", "The learned potential PET-MAD, relaxations of the shaken end members, with the choice of their supercell (96 atoms): 78 s on 4 vCPUs (AMD EPYC).", "HSE06 single point with band energies, 4 runs (8 atoms, bands at 5 k-points): from 20 s (12 k-points) to 27 s (75 k-points) on 16 vCPUs (AMD EPYC), summing to 93 s.", "icet and the learned potential PET-MAD, search for a special quasirandom structure, and its relaxation to start DFT from (96 atoms): 73 s on 4 vCPUs (AMD EPYC).", "r²SCAN+SOC single point with band energies, 2 runs (8 atoms, 12 k-points, bands at 5 k-points): 23 s each on 4 vCPUs (AMD EPYC).", "HSE06 single point with unfolded bands (96 atoms, 1 k-point, bands at 2 k-points): 22 min on 32 vCPUs (AMD EPYC).", "Together these used 13 vCPU-hours.", "Its runs, timed or not, include those on its pure end members."]}}